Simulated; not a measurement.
{"formula": "Sn(SeO3)2", "space_group": "P2_1/c", "property": "band gap", "method": {"name": "HSE06, without phonons or spin–orbit coupling, but for the values that name the coupling", "program": "dft"}, "notes": ["HSE06's band edges were sought on its k-mesh, at points where the ground state's bands lie at or near their edges, and where its own levels pointed to a narrower gap. So a place that symmetry doesn't fix is usually taken from those bands, and is only rough.", "The change that spin–orbit coupling makes to the gap is from HSE06 made self-consistent with it.", "Coordinates of k are in the reciprocal axes of the conventional cell."], "structure": {"cell": {"a": 4.809, "b": 8.595, "c": 7.032, "beta": 111.4}, "sites": [["Sn", "2a", 0, 0, 0], ["Se", "4e", 0.3615, 0.1506, 0.6878], ["O", "4e", 0.0825, 0.0642, 0.7429], ["O", "4e", 0.2779, 0.1571, 0.198], ["O", "4e", 0.3496, 0.6536, 0.5798]], "relaxed_in": "r²SCAN", "starting_structure": "a calculated one from the Materials Project"}, "values": {"band_gap_eV": 4.95, "gap_type": "indirect", "valence_top_at": "Γ", "conduction_bottom_at": "near k = (0.34, 0, 0.28)", "least_direct_gap_eV": 5.25, "least_direct_gap_at": "near k = (0.2, 0.03, −0.35)", "band_gap_with_spin_orbit_eV": 4.95, "least_direct_gap_with_spin_orbit_eV": 5.25}, "ground_state": {"method": "r²SCAN", "program": "dft", "energy_above_hull_meV_per_atom": 0, "band_gap_eV": 4.0, "band_gap_with_spin_orbit_eV": 4.0, "magnetic_order": "none"}, "notes_on_the_results": {"on_the_method": {"known_error": "In our tests on crystals other than halides to which it gave 4 to 6 eV, HSE06 missed 14 measured band gaps by 0.4 eV on average, nearly always too narrow, and 28 edges of absorption by as much, either way."}}, "run_times": {"this_property": ["HSE06 single point with band energies, 2 runs (18 atoms, bands at 2 k-points): 38 s (12 k-points) and 75 s (24 k-points) on 16 vCPUs (Intel Xeon).", "HSE06+SOC single point with band energies (18 atoms, 12 k-points, bands at 2 k-points): 4.7 min on 16 vCPUs (Intel Xeon).", "Together these used 1.7 vCPU-hours."]}}